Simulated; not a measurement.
{"formula": "InAs", "space_group": "F-43m", "property": "the elastic constants, and the bulk, shear and Young's moduli", "method": {"name": "small strains, starting from the crystal as relaxed in PBE+D3", "program": "our DFT code", "run_in": "PBE+D3", "as_run": ["Our DFT code strained the relaxed crystal, in PBE+D3."], "in_general": "The cell is strained slightly along each independent direction, its atoms are relaxed, and the elastic constants are read from the stresses, in the ground state's own method and magnetic order. The moduli are Hill's means for a dense polycrystal at 0 K. They say how a perfect crystal gives at first, and nothing of when it yields or breaks. Our DFT code, VASP or ABINIT gives the forces and stresses, and our own scripts fit the constants to them. Outside our DFT code they also relax the atoms, and they correct VASP's stress for its cutoff."}, "notes": ["Our DFT code strained the relaxed crystal, in PBE+D3."], "values": {"bulk_modulus_in_GPa": 54, "shear_modulus_in_GPa": 26, "Young's_modulus_in_GPa": 66}, "structure": {"cell": {"a": 6.111}, "sites": [["In", "4a", 0, 0, 0], ["As", "4c", 0.25, 0.25, 0.25]], "relaxed_in": "PBE+D3", "starting_structure": "a measured one from the Crystallography Open Database"}, "notes_on_the_results": {"notes": ["Elastic constants in GPa (atoms relaxed under strains of about 2%): C₁₁ = 75.5, C₁₂ = 43.0, C₄₄ = 34.6.", "A polycrystal, by Hill's mean: bulk modulus 53.8 GPa, shear modulus 25.5 GPa, Young's modulus 66.2 GPa, Poisson's ratio 0.30."]}, "run_times": {"this_calculation": ["Our DFT code, PBE+D3 relaxation in a fixed cell for the elastic constants, 2 runs (2 atoms, 19×19×19 k-mesh, 3 steps): 47 to 74 s each on 16 vCPUs (Intel Xeon)."]}}